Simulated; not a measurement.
{"formula": "La3Ni7Ge4", "space_group": "C2/m", "property": "Bader charges", "method": {"name": "r²SCAN, with Bader's analysis of the density", "program": "our DFT code", "known_error": "In our tests on over 100 crystals, our DFT code's and VASP's mean charges of an element differed by 0.01 e in the median, and by about 0.3 e at most, in perchlorates, where our DFT code's match a calculation with all the electrons."}, "notes": ["Sites are numbered by element in the order of the structure's list, and are given only where an element's atoms differ by 0.05 e or more.", "A Bader charge is not an oxidation state: in a salt it's usually smaller, and in an alloy it also counts how the atoms share the space.", "Our own script averages the atoms' charges, and gives any maximum of the density on a bond between two like atoms of a non-metal or metalloid to those atoms.", "Electrons between the atoms, as in an electride, count as an atom's unless the density has a maximum there."], "caution": "The crystal's structure or ground state is in some doubt; see the notes after the results.", "structure": {"cell": {"a": 14.661, "b": 4.026, "c": 9.322, "beta": 121.35}, "sites": [["La", "2a", 0, 0, 0], ["La", "4i", 0.3084, 0, 0.3359], ["Ni", "2c", 0, 0, 0.5], ["Ni", "4i", 0.1224, 0, 0.8358], ["Ni", "4i", 0.3577, 0, 0.7595], ["Ni", "4i", 0.5101, 0, 0.7149], ["Ge", "4i", 0.0985, 0, 0.3698], ["Ge", "4i", 0.3223, 0, 0.9915]], "relaxed_in": "r²SCAN", "starting_structure": "a calculated one from the Alexandria database"}, "values": {"mean_charges_e": {"La": 1.44, "Ni": -0.38, "Ge": -0.42}, "charges_of_unlike_sites_e": {"La1": 1.4, "La2": 1.46, "Ni1": -0.35, "Ni2": -0.39, "Ni3": -0.47, "Ni4": -0.28, "Ge1": -0.57, "Ge2": -0.27}, "mean_basin_volumes_Å3": {"La": 20.2, "Ni": 14.4, "Ge": 18.4}}, "ground_state": {"method": "r²SCAN", "program": "our DFT code", "energy_above_hull_meV_per_atom": 88, "magnetic_order": "none"}, "notes_on_the_results": {"notes": ["The remaining notes are on the crystal's structure and ground state.", "The crystal's relaxation moved far from the starting structure."]}, "run_times": {"this_property": ["Our DFT code, r²SCAN single point with Bader charges (14 atoms, 384 k-points): 34 s on 16 vCPUs (AMD EPYC)."]}}